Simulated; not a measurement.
{"step": "NH* → H* + N*", "covered_by": "NH*, 6 in the cell, or 5.9 a nm²", "face": "Ru(0001)", "about": "Part of a network of reactions for the thermal atomic layer deposition of Ru on itself. The slab was cut from the crystal at rev-vdW-DF2's lattice (a = 2.711, c = 4.276 Å), and is 6.4 Å thick, with its lowest 50% of atoms held. In rev-vdW-DF2's tests of this slab with Cl, CO and an adatom, a finer k-mesh than the energies' moved an energy of adsorption by up to 0.01 eV (0.5%), a wider cell (where the site was the same) by 0.01 eV (0.6%), and more held layers by 0.07 eV (3.3%), where the percentages are of those energies' mean size.", "method": "Plane-wave PAW DFT in our DFT code. rev-vdW-DF2 made the structures and vibrations, from starts that learned potentials proposed, and r²SCAN+rVV10, optB88-vdW and RPBE are single points on those structures. optB88-vdW is close kin to rev-vdW-DF2, so their agreement shows little. RPBE has no dispersion, so it binds large fragments too weakly, to the slab and to each other. A star marks what is adsorbed. Energies are electronic, with no zero-point energy unless they say so. PET-MAD ran with D3 dispersion. The slab is Ru64, with its lowest 32 atoms held, in a cell of 1.02 nm² by 22.5 Å, with a dipole correction. Its k-mesh is 2×2 shifted for structures and 3×3 shifted for energies, which are extrapolated from a Gaussian smearing of 0.2 eV. Each energy had a search for lower electronic states. rev-vdW-DF2's also tested for a magnet, and the other methods have spin only where it found one. In a bond or a structure the slab's atoms are marked (s) and the layer's (l), and z is from the slab's highest atom under the layer alone. Atoms count as bonded within 1.22 times the sum of their covalent radii plus 0.1 Å, and hollows of different stacking aren't told apart. Wavenumbers are with the slab held still, so by the reduced mass the stretch of a bond to one of its atoms is too low, by up to about half where that atom is much the lighter. The layer is held still too, so the stretch of a heavy atom's bond to one of its light atoms can be several times too low. The layer's copies are spectators, and whatever the equation names is added to them. Every structure has that same count, which stay whole on the slab but are arranged anew, and its energy is taken against the layer alone, as its own search arranged it, which needn't be the lowest way. What is added can squeeze the spectators into the rest of a small cell, which can cost more than on a wide face at this coverage. Only a metal atom that is added, bare or in a complex, may bond to spectators, and not if one of its ligands is their like. Any other bond to one counts as another species, and so as another step. Whether such a layer would form, or last at a process's temperature, isn't tested here. Each reactant and product is at its lowest found, in a cell of its own with the whole layer.", "the_layer_alone_in_rev-vdW-DF2": {"copies_by_their_bonds": {"N to 3 Ru": 6}}, "search": "The learned potential PET-MAD began 18 scans and 40 guesses with the bonds half made, tried tops in 112 further arrangements of the spectators, and refined the lowest. DFT tried 3 of its lowest paths, and a lower one may exist. Moves between sites, of the spectators too, are taken to be faster than the step.", "known_errors": ["Against 15 barriers of small molecules on Ru, Rh, Ir and NiAl, derived from measurements (three are those of functionals that match molecular beams, one of them RPBE), the mean absolute error was 0.41 eV (46% of the mean size) in rev-vdW-DF2, 0.50 (55%) in r²SCAN+rVV10, 0.35 (39%) in optB88-vdW and 0.16 (18%) in RPBE. On average rev-vdW-DF2 put the 7 from the gas 0.56 eV (77%) too low, the 5 splittings on the surface 0.29 eV (31%) too low and the 3 recombinations 0.28 eV (22%) too high. In rev-vdW-DF2, 29 differences between them of over 0.2 eV (0.87 on average) were 58% off, and 86% had the right sign. So rev-vdW-DF2 missed our pass mark (0.2 eV and 25%, with differences under 50% off and 85% right in sign). RPBE met it. Trends between faces are barely tested. No measured case had a halogen, a precursor or a large ligand, or was on Mo or a silicide.", "That check is of clean faces. Among spectators only two values were checked, water's binding among O on Ru and CO's barrier to burning among O on Rh (with 0.44 of a layer, against the measured 0.5), and the mean absolute error was 0.18 eV (20% of the mean size) in rev-vdW-DF2, 0.33 (37%) in r²SCAN+rVV10, 0.18 (21%) in optB88-vdW and 0.27 (30%) in RPBE. These are too few for a pass.", "A lower arrangement may exist. A fragment that is no step's reactant has seldom had such a start.", "Of 161 random states and tops on covered faces, a search twice as long from another seed found one lower by over 0.1 eV for 29 (18%), by 1.12 eV at most, and only a higher one for 25. It found one for 1 of the 2 that had none.", "In 14 random cases with no spin in the narrower cells, VASP's r²SCAN+rVV10 gave the saddles' heights over their two ends within 0.008 eV of this program's on average (1.0% of their mean size), and 0.04 eV at worst."], "outcome": "The top is a saddle that was converged on DFT's forces, with a negative curvature along its mode. DFT relaxations from its two sides gave the structures before and after it. Those could stop at 0.05 eV/Å, so either may be a shelf and no true minimum.", "top_above_the_reactants_eV": {"covered": {"rev-vdW-DF2": 1.23, "r²SCAN+rVV10": 1.2, "optB88-vdW": 1.26, "RPBE": 1.32, "range": "0.12 eV, 10% of their mean size (0.06 eV without RPBE)"}, "clean": {"rev-vdW-DF2": 1.07, "r²SCAN+rVV10": 1.1, "optB88-vdW": 1.12, "RPBE": 1.09}}, "top_above_the_products_eV": {"covered": {"rev-vdW-DF2": 1.36, "r²SCAN+rVV10": 1.32, "optB88-vdW": 1.32, "RPBE": 1.42, "range": "0.10 eV, 7% of their mean size (0.04 eV without RPBE)"}, "clean": {"rev-vdW-DF2": 1.25, "r²SCAN+rVV10": 1.35, "optB88-vdW": 1.25, "RPBE": 1.24}}, "reaction_energy_eV": {"covered": {"rev-vdW-DF2": -0.13, "r²SCAN+rVV10": -0.12, "optB88-vdW": -0.06, "RPBE": -0.1, "range": "0.07 eV, 68% of their mean size (0.07 eV without RPBE)", "signs": "agree"}, "clean": {"rev-vdW-DF2": -0.18, "r²SCAN+rVV10": -0.25, "optB88-vdW": -0.13, "RPBE": -0.15}}, "rise_of_the_top_from_the_clean_face_eV": {"rev-vdW-DF2": 0.59, "r²SCAN+rVV10": 0.68, "optB88-vdW": 0.6, "RPBE": 0.62, "range": "0.09 eV, 14% of their mean size (0.09 eV without RPBE)", "signs": "agree"}, "rates": {"about": "By transition-state theory, at kT/h over the highest in free energy of the top and the two sides, with no tunnelling, diffusion or count of equivalent paths. Where two fragments meet, a constant is per site, and is to be multiplied by both coverages. The adsorbate's atoms vibrate harmonically on a rigid slab, with imaginary modes and those under 50 cm⁻¹ raised to that, which understates the entropy of what is loosely bound. They leave out the layer's own vibrations and the entropy of its arrangements.", "°C": [200, 300, 400], "forward": {"rev-vdW-DF2_zero_point_change_to_the_top_eV": -0.16, "rev-vdW-DF2_prefactor_over_the_top_at_300_°C_per_s": "1.1e+13", "log10_rate_constant_per_s": {"rev-vdW-DF2": [1.6, 3.6, 5.1], "r²SCAN+rVV10": [1.9, 3.9, 5.3], "optB88-vdW": [1.2, 3.3, 4.8], "RPBE": [0.6, 2.8, 4.4], "range": [1.3, 1.1, 0.9], "range_without_RPBE": [0.7, 0.6, 0.5]}}, "backward": {"rev-vdW-DF2_zero_point_change_to_the_top_eV": -0.04, "rev-vdW-DF2_prefactor_over_the_top_at_300_°C_per_s": "1.4e+13", "log10_rate_constant_per_s": {"rev-vdW-DF2": [-1.0, 1.5, 3.3], "r²SCAN+rVV10": [-0.6, 1.9, 3.6], "optB88-vdW": [-0.6, 1.8, 3.6], "RPBE": [-1.7, 0.9, 2.8], "range": [1.1, 1.0, 0.8], "range_without_RPBE": [0.4, 0.4, 0.3]}}}, "in_rev-vdW-DF2": {"apart": {"NH*": "N to 3 Ru", "H*": "H to 3 Ru", "N*": "N to 3 Ru"}, "along_the_path": {"before": {"eV_against_the_top_on_the_structures_mesh": -1.1, "parting_N1–H2_Å": 1.03, "bonded": "N to 3 Ru"}, "top": {"eV_against_the_top_on_the_structures_mesh": 0.0, "parting_N1–H2_Å": 1.5, "bonded": "N to 3 Ru; H to 1 Ru"}, "after": {"eV_against_the_top_on_the_structures_mesh": -0.86, "parting_N1–H2_Å": 2.75, "bonded": "N to 3 Ru; H to 3 Ru"}}, "at_the_top": {"bonds_to_the_slab_Å": {"N1–Ru(s)": [1.96, 1.97, 2.05], "H2–Ru(s)": [1.68]}, "bader_charge_e": -0.75, "bader_charges_e": {"N1": -0.8, "H2": 0.05}, "work_function_eV": {"the_layer_alone": 3.56, "with_it": 3.69}, "wavenumbers_cm-1": "1103i 362 425 522 534 1723", "to_the_nearest_spectators_Å": ["N1–N(l) 2.78", "N1–N(l) 2.81", "H2–N(l) 3.29"], "structure_Å": "N1 0.00 0.00 1.18; H2 -0.08 1.44 1.57; Ru(s) -1.33 -0.78 -0.03; Ru(s) -0.04 1.60 -0.10; Ru(s) 1.35 -0.77 -0.02; N(l) -2.78 -0.02 1.12; N(l) 2.80 0.05 1.13; N(l) 2.70 3.19 1.32"}}, "run_times": ["a search for a fragment's layers with the learned potential PET-MAD (104 atoms): 1,012 s on 16 vCPUs (AMD EPYC).", "anneals by molecular dynamics, and relaxations with a learned potential, and not DFT (76 atoms): 72 s on one shared H100.", "relaxations with a learned potential, and not DFT (76 atoms): 1 s on one shared H100.", "rev-vdW-DF2 relaxation of a slab in our DFT code, 4 runs (76 atoms): 35 to 54 s each on 16 vCPUs (AMD EPYC).", "rev-vdW-DF2 single point on a slab in our DFT code, with a search for lower electronic states, 3 runs (76 to 78 atoms): 16 to 322 s each on 16 vCPUs (AMD EPYC).", "a search for a fragment's poses with the learned potential PET-MAD (66 atoms): 71 s on 16 vCPUs (AMD EPYC).", "a search for a step's saddles with the learned potential PET-MAD, 2 runs (66 to 78 atoms): 209 to 575 s each on 16 vCPUs (AMD EPYC).", "a search for a fragment's poses among spectators with the learned potential PET-MAD (78 atoms): 98 s on 16 vCPUs (AMD EPYC).", "rev-vdW-DF2 search for a saddle and its ends in our DFT code, with the learned potential PET-MAD choosing the steps (78 atoms): 498 s on 16 vCPUs (AMD EPYC).", "r²SCAN+rVV10 single point on a slab in our DFT code, with a search for lower electronic states, 2 runs (76 to 78 atoms): 106 to 213 s each on 16 vCPUs (AMD EPYC, Intel Xeon).", "optB88-vdW single point on a slab in our DFT code, with a search for lower electronic states, 2 runs (76 to 78 atoms): 32 to 42 s each on 16 vCPUs (AMD EPYC).", "RPBE single point on a slab in our DFT code, with a search for lower electronic states, 2 runs (76 to 78 atoms): 29 to 30 s each on 16 vCPUs (AMD EPYC).", "rev-vdW-DF2 force constants of an adsorbate by finite differences in our DFT code (78 atoms): 141 s on 16 vCPUs (AMD EPYC)."]}